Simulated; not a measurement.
{"formula": "Sr2SnO4", "space_group": "Cmce", "property": "vacancy", "of": {"defect": "Sn vacancy", "charge": 0}, "method": {"name": "r²SCAN supercell, relaxed in a fixed cell", "program": "dft", "known_error": "In 25 pure metals the vacancy's energy was 0.3 eV from the measured one on average and up to 1.1 eV off, and five vacancies other than O's in compounds with a gap were 0.2 to 1.1 eV too low; no alloy or metallic compound was checked, and of magnetic compounds only two oxides, whose O vacancies were 0.3 and 0.9 eV too high."}, "notes": ["Those differ slightly, which adds to the error of any difference between the runs, and can by itself fail a check.", "It is in a supercell of 84 atoms that repeats every 11.6 Å.", "In the compound the chemical potential of Sn is at most its element's, and wherever it is lower, the vacancy costs less by as much.", "Only the neutral defect was calculated, though in a crystal with a gap a charged one may cost less.", "The values leave out spin–orbit coupling.", "The remaining notes are on the crystal's structure and ground state.", "The gap in r²SCAN is typically 20 to 30% too narrow, by our tests."], "caution": "Some of these results are doubtful; see the notes after them.", "structure": {"cell": {"a": 5.719, "b": 12.534, "c": 5.806}, "sites": [["Sr", "8f", 0, 0.1469, 0.4873], ["Sn", "4a", 0, 0, 0], ["O", "8e", 0.25, 0.4834, 0.25], ["O", "8f", 0, 0.1628, 0.0466]], "relaxed_in": "r²SCAN", "starting_structure": "a calculated one from the Materials Project"}, "values": {"formation_energy_with_its_atom_put_in_its_element_eV": 10.11, "the_same_with_no_atom_moved_eV": 12.09, "element_as": "grey Sn (space group Fd-3m)", "change_of_net_moment_muB": 2.0}, "ground_state": {"method": "r²SCAN", "program": "dft", "energy_above_hull_meV_per_atom": 0, "magnetic_order": "none"}, "notes_on_the_results": {"notes": ["Relaxing moves the nearest atoms: 6 O by 0.03 to 0.15 Å outwards. That counts only the distance from the site, and the whole move is up to 2.01 Å. The distances that shorten by 0.4 Å or more, to under 3.6 Å, are 1 O–O from 2.89 to 1.33 Å, 1 O–Sr from 4.66 to 2.77 Å, 1 O–Sr from 4.84 to 3.52 Å and 2 O–O from 4.43 to 3.15 Å.", "The crystal's gap in r²SCAN is 3.67 eV, and the vacancy leaves 2.0 empty states in it, about 1.1 eV above the valence band. Its filled levels lie up to about 0.3 eV above the valence band.", "Many real oxides, nitrides and halides trap a hole on one or two anions beside a cation's vacancy, and a functional without exact exchange tends to spread it. So such a vacancy's empty levels may lie much deeper in the gap, and nothing here shows that it is a shallow acceptor.", "One Sr lies 7.2 Å away, about as far as the supercell reaches, yet its bond to one O, which is 6.1 Å from the defect, goes from 2.87 to 2.70 Å. So the distortion may be that of the defect and its copies together, and a lone one's may differ. A learned potential (PET-OMat) gave DFT its first guess. It also pushed the atoms around this vacancy to look for other minima, and the lowest that it reached in that way led DFT to the form that counts. Such a search can miss a still lower one. Six further starting structures for DFT had a new bond or two between the vacancy's anions. Those gave no clearly lower form. Also relaxed: the same site from a starting structure with bonded anions, 0.19 eV higher (its largest move is O's 1.28 Å and its shortest new contact is O–O at 1.33 Å); the same site from a starting structure with bonded anions, 0.96 eV higher (its largest move is O's 0.77 Å, its shortest new contact is O–O at 1.34 Å and its highest filled level lies about 0.8 eV above the valence band); the same site from its first guess, 1.12 eV higher (its largest move is Sr's 0.23 Å); the same site from a starting structure with bonded anions, 1.17 eV higher; the same site from a starting structure with bonded anions, 2.18 eV higher."]}, "run_times": {"this_property": ["The learned potential PET-OMat, relaxations of a supercell with a vacancy (83 atoms, 1 defect position): 2.0 min on 16 vCPUs (AMD EPYC).", "r²SCAN relaxation in a fixed cell, 16 runs (8 k-points): from 36 s (83 atoms, 5 steps) to 4.4 min (83 atoms, spin-polarised, 13 steps) on 16 vCPUs (AMD EPYC), summing to 33 min.", "r²SCAN single point, 23 runs (83 atoms, spin-polarised): from 35 s (8 k-points) to 2.6 min (16 k-points) on 16 vCPUs (AMD EPYC), summing to 29 min.", "r²SCAN single point, 2 runs (14 atoms): 9 s (48 k-points) and 14 s (96 k-points) on 4 vCPUs (Intel Xeon Platinum 8259CL).", "r²SCAN single point, 2 runs (83 atoms, 8 k-points, spin-polarised): 3.2 to 4.3 min each on 16 vCPUs (AMD EPYC).", "Together these used 19 vCPU-hours.", "Its runs, timed or not, include those on the perfect crystal, but not any shared ones behind its element's energy."]}}